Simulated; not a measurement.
{"formula": "C6H5N3OS", "space_group": "P2_1", "property": "spin–orbit splittings at the band edges", "method": {"name": "r²SCAN with spin–orbit coupling", "program": "dft", "known_error": "In our tests on 11 semiconductors with no atom heavier than tellurium, r²SCAN's split-off energies were typically 5% under the measured ones (in Carrier and Wei, arXiv:cond-mat/0403409), while its gaps are usually too narrow, and its spin splittings have had only one test against measurement (Sakano et al., arXiv:1205.3005)."}, "notes": ["The bands, and so the gap, were made self-consistent with spin–orbit coupling, with no atom moved.", "Coordinates of k are in the reciprocal axes of the conventional cell.", "The remaining notes are on the crystal's structure and ground state.", "In a crystal of molecules, the gap in r²SCAN+rVV10 was typically 35 to 45% narrower than by G₀W₀ in our tests."], "structure": {"cell": {"a": 7.762, "b": 3.676, "c": 11.362, "beta": 97.47}, "sites": [["C", "2a", 0.0006, 0, 0.3428], ["C", "2a", 0.181, 0.13, 0.3609], ["C", "2a", 0.204, 0.9296, 0.1514], ["C", "2a", 0.2721, 0.0797, 0.2607], ["C", "2a", 0.4324, 0.8435, 0.6641], ["C", "2a", 0.4627, 0.0837, 0.1347], ["H", "2a", 0.0706, 0.5248, 0.5809], ["H", "2a", 0.3294, 0.9609, 0.7085], ["H", "2a", 0.3788, 0.6406, 0.5997], ["H", "2a", 0.417, 0.6372, 0.901], ["H", "2a", 0.4949, 0.0531, 0.6174], ["O", "2a", 0.2417, 0.2752, 0.4559], ["N", "2a", 0.0854, 0.3584, 0.7516], ["N", "2a", 0.3231, 0.9328, 0.0738], ["N", "2a", 0.4394, 0.1775, 0.2465], ["S", "2a", -0.0077, 0.7845, 0.1234]], "relaxed_in": "r²SCAN+rVV10", "starting_structure": "a measured one from the Crystallography Open Database"}, "values": {"r²SCAN_gap_without_the_coupling_eV": 2.81, "r²SCAN_gap_with_the_coupling_eV": 2.81, "valence_top_at": "near k = (0, 0.22, 0.5)", "conduction_bottom_at": "near k = (0, 0.06, 0.5)", "valence_spin_splitting_meV": 0, "conduction_spin_splitting_meV": 0, "conduction_spin_splitting_coefficient_α_eV_Å": "under 0.05"}, "ground_state": {"method": "r²SCAN+rVV10", "program": "dft", "energy_above_hull_meV_per_atom": 270, "magnetic_order": "none"}, "notes_on_the_results": {"notes": ["Without the coupling, neither edge is a threefold level that lies clear of the other bands, so no split-off energy is given.", "Spins at the valence edge: the band's two branches lie within 1 meV of each other. The edge is a valley away from the k-points at which time reversal makes them meet, so it has no linear coefficient.", "Spins at the conduction edge: the band's two branches lie within 1 meV of each other. Near the zone-boundary point k = (0, 0, 0.5) they have no splitting that is linear in k, or one with a coefficient under 0.05 eV Å.", "The remaining notes are on the crystal's structure and ground state.", "Its volume ends 8% smaller than in the measured structure from which it began. The calculation leaves out thermal and zero-point expansion."]}, "run_times": {"this_property": ["r²SCAN single point (32 atoms, 30 k-points): 11 s on 4 vCPUs (AMD EPYC).", "r²SCAN single point (32 atoms, 120 k-points): 9 s on 16 vCPUs (AMD EPYC).", "r²SCAN single point with band energies, 3 runs (32 atoms, 30 k-points): from 10 s (bands at 45 k-points) to 19 s (bands at 87 k-points) on 16 vCPUs (AMD EPYC), summing to 40 s.", "r²SCAN+SOC single point with band energies (32 atoms, 30 k-points, with a search for the band edges over many further k-points): 57 s on 16 vCPUs (AMD EPYC).", "Together these used 29 vCPU-minutes."]}}